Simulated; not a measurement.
{"formula": "UNb2O6", "space_group": "C2/m", "property": "band gap", "method": {"name": "HSE06, without phonons or spin–orbit coupling", "program": "dft", "known_error": "We have no test on such magnets, and in our tests on four magnetic dioxides of actinides HSE06 missed the measured gap by 0.3 eV on average."}, "notes": ["Whether the gap is direct is judged in the zone of the magnetic cell, which is twice as large as the crystal's primitive cell and folds its bands.", "Spin–orbit coupling, which is left out, splits a partly filled f shell, and may change this gap markedly.", "The remaining notes are on the crystal's structure and ground state.", "The ground state's moments on uranium are the spins alone, without the orbital moments that spin–orbit coupling brings. The real moments on uranium, and their order, may be quite different, or they may vanish.", "An order of f orbitals can distort a crystal far more here than it really does.", "r²SCAN+U can choose the wrong magnetic order, or give one to a crystal that really has none."], "structure": {"cell": {"a": 5.279, "b": 8.89, "c": 5.081, "beta": 91.86}, "sites": [["U", "2a", 0, 0, 0], ["Nb", "4h", 0, 0.3503, 0.5], ["O", "4i", 0.3398, 0, 0.7523], ["O", "8j", 0.1873, 0.1753, 0.2822]], "relaxed_in": "r²SCAN+U (U = 1 eV on uranium)", "starting_structure": "a guess, made by putting other elements into another crystal's structure, and relaxing or resizing it with learned potentials"}, "values": {"band_gap_eV": 1.86, "gap_type": "direct", "least_direct_gap_eV": 1.86, "band_gap_with_spin_orbit_eV": null, "sizes_of_the_largest_moments_within_atomic_spheres_μB": {"U": 1.68}}, "ground_state": {"method": "r²SCAN+U", "program": "dft", "energy_above_hull_meV_per_atom": 43, "band_gap_eV": 1.07, "band_gap_with_spin_orbit_eV": 1.05, "magnetic_order": "antiferromagnetic"}, "notes_on_the_results": {"notes": ["HSE06 with spin–orbit coupling isn't set up here for magnets. The change that the coupling makes in r²SCAN+U would leave a gap of 1.84 eV, but what it does to this partly filled shell there needn't hold in HSE06.", "The remaining notes are on the crystal's structure and ground state.", "The crystal's relaxation began in space group P-31m with 9 atoms in the primitive cell, and didn't keep that symmetry."]}, "run_times": {"this_property": ["HSE06 single point with band energies, 2 runs (18 atoms, 36 k-points, bands at 7 k-points, spin-polarised): 6.0 to 7.9 min each on 16 vCPUs (Intel Xeon).", "PBEsol+U single point, 3 runs (18 atoms, 12 k-points, spin-polarised): 9 to 59 s each on 4 vCPUs (Intel Xeon), summing to 1.9 min.", "PBEsol+U search for the lowest filling of the orbitals (18 atoms, 12 k-points, spin-polarised, light settings): 77 s on 4 vCPUs (Intel Xeon).", "Together these used 3.9 vCPU-hours."]}}